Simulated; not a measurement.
{"material": "amorphous Ta₇₅P₂₅", "nominal_atomic_percent": {"P": 25.0, "Ta": 75.0}, "how_its_cells_were_made": "The learned potential PET-MAD-S 1.6 cooled 6 melts of about 100 atoms (starting temperature 3100 to 3500 K) at 34 to 38 K/ps, with its pressure corrected to DFT's, to 45% of their starting temperature, and then to 300 K in a few ps. VASP, in r²SCAN at one k-point, without spin, then relaxed each glass's atoms and volume at 0 K. So fast a quench leaves more disorder than a real glass has, and the composition may really crystallise or unmix.", "cell": "Number 2 of 6. One cell's values scatter about the glass's.", "atoms_in_the_cell": {"P": 25, "Ta": 75}, "structure": {"method": "A learned potential's quench, relaxed in r²SCAN by VASP.", "cubic_cell_side_angstrom": 11.901, "positions_angstrom": {"P": [[6.54, 8.91, 2.22], [9.94, 2.78, 3.37], [10.9, 10.25, 9.98], [4.18, 5.31, 6.33], [3.5, 2.43, 7.51], [0.74, 2.0, 5.71], [11.07, 11.07, 5.18], [2.28, 4.05, 10.89], [11.1, 3.13, 7.94], [3.91, 6.51, 3.44], [9.86, 5.99, 8.38], [7.8, 11.59, 11.86], [5.85, 1.23, 9.16], [0.68, 7.64, 11.86], [3.16, 0.45, 0.01], [3.44, 8.68, 5.73], [0.52, 6.04, 6.44], [2.19, 3.18, 3.18], [6.13, 2.7, 2.15], [6.6, 8.21, 9.9], [10.77, 11.67, 2.11], [9.49, 5.45, 0.19], [7.24, 7.98, 6.0], [8.88, 10.97, 7.45], [4.05, 10.53, 1.92]], "Ta": [[11.29, 9.44, 3.33], [11.5, 10.59, 7.56], [11.41, 7.83, 7.74], [1.12, 11.72, 10.48], [5.83, 9.81, 11.86], [5.42, 8.27, 4.29], [4.36, 7.69, 1.29], [2.42, 10.09, 7.58], [2.03, 5.35, 4.6], [0.22, 5.13, 0.01], [1.6, 3.87, 7.13], [9.92, 4.06, 10.02], [6.87, 10.84, 9.11], [8.63, 3.8, 7.53], [2.7, 6.52, 11.1], [11.58, 9.78, 0.5], [3.12, 1.83, 5.11], [8.22, 1.79, 10.41], [8.97, 0.01, 4.1], [2.66, 6.99, 7.59], [10.46, 7.34, 1.52], [6.36, 3.67, 9.57], [3.88, 1.43, 2.27], [6.51, 5.67, 5.08], [6.33, 11.49, 2.31], [9.01, 6.17, 6.06], [1.58, 11.44, 1.86], [11.01, 4.04, 5.38], [6.09, 5.48, 2.25], [4.13, 8.33, 9.71], [8.31, 1.47, 1.78], [8.81, 10.11, 1.72], [2.66, 9.55, 0.07], [5.63, 3.27, 6.72], [10.25, 0.8, 8.83], [1.35, 7.08, 2.27], [5.69, 1.04, 11.72], [1.53, 0.89, 7.82], [8.47, 8.48, 8.2], [11.06, 6.71, 4.3], [5.51, 6.07, 11.13], [7.46, 3.93, 0.28], [2.96, 4.97, 1.58], [7.69, 7.24, 0.72], [5.28, 9.22, 7.33], [0.37, 2.58, 10.09], [0.53, 5.47, 9.11], [10.4, 0.38, 11.62], [7.04, 10.57, 5.71], [1.47, 2.32, 0.78], [7.54, 1.22, 7.11], [6.03, 6.35, 7.88], [7.99, 6.11, 9.98], [4.62, 3.87, 3.96], [10.53, 7.34, 10.45], [3.93, 11.14, 9.75], [8.72, 9.32, 10.97], [6.06, 1.22, 4.57], [4.26, 11.08, 4.39], [4.67, 0.21, 7.12], [10.32, 1.35, 6.13], [2.61, 9.13, 3.37], [1.62, 11.31, 5.2], [1.18, 8.78, 9.7], [3.35, 2.0, 9.91], [3.86, 4.77, 8.92], [4.54, 3.51, 0.14], [9.69, 9.1, 5.73], [0.24, 1.52, 3.34], [7.98, 3.23, 4.89], [10.35, 3.05, 0.8], [0.08, 4.45, 2.67], [9.04, 5.15, 2.84], [8.35, 7.86, 3.61], [0.98, 8.41, 5.53]]}}, "density": {"method": "The volume that VASP's r²SCAN gave after the learned potential's quench.", "known_error": "Against 31 measured amorphous metals it was 3% high on average, and its root-mean-square error in a change was 9%.", "g_per_cm3": 14.1}, "resistivity": {"method": "Calculated by the Kubo–Greenwood formula, in r²SCAN without spin, by our plane-wave PAW DFT code, at 500 eV on a shifted 3×3×3 mesh. The formula's delta function is broadened to a half-width of 0.1 eV at 1/e of its height. The conductivity is averaged over the axes. The structure is VASP's relaxed one, with no thermal motion, so the temperature enters only by the Fermi function. Spin–orbit coupling, localisation beyond the cell, and a real sample's impurities, voids and surfaces are left out.", "known_error": "It narrowly missed our bar on 93 measured amorphous metals with under 40% of Mn, Fe and Co. It was about 10% low on average, and the root-mean-square error of the logarithm was 26% (32% among films), against 53% for one constant. By a split made afterwards, the 71 that are based on transition metals give 21% against 28%, with 83% of clearly different pairs in the right order, where our bar is 85%. All ten that measure over 300 µΩ cm came out at 0.4 to 0.7 of that. Only one of the 93 held nitrogen, and none was a boride or phosphide of an early transition metal.", "cautions": ["Some of these results are doubtful; see the notes after them."], "at_300_k_microohm_cm": 194.0, "at_other_broadenings_microohm_cm": {"0.05 eV": 207.0, "0.2 eV": 183.0, "0.4 eV": 171.0}, "notes_on_the_results": {"cautions": ["In this cell, the program found no broadening at which the conductivity is level at 300 K.", "Among the checked alloys that were calculated at 100 to 200 µΩ cm, one constant did as well as this method (22%), so a small difference from another such alloy may not be real."]}}, "density_of_states": {"method": "Our sums over the same levels, in r²SCAN without spin, by our plane-wave PAW DFT code, each broadened by exp(−x²/s²) with s = 0.15 eV, and counting both spins.", "known_error": "It wasn't checked against measurements. A measured Sommerfeld coefficient is larger than the bare one, by the electrons' coupling to vibrations and spins.", "at_the_fermi_level_per_ev_and_atom": 0.53}, "run_times": ["r²SCAN ground state and Kubo–Greenwood sums in our DFT code (100 atoms): 307 s on 16 vCPUs (AMD EPYC)."]}